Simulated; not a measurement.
{"formula": "CaFeSi", "space_group": "P4/nmm", "property": "optical response and colour of a metal", "method": {"name": "r²SCAN", "program": "dft", "known_error": "In our tests on 21 metals, its reflectance near 633 nm missed the measured one by 4 percentage points in the median, but by 19 to 28 in copper, TiN and AuAl₂, and in an earlier test by 38 in VN."}, "notes": ["The spectrum is that of independent particles, without local fields or spin–orbit coupling. The free electrons' damping isn't calculated, but taken as 0.1 eV. The transitions between bands are smeared by 0.1 eV, and their lifetimes, which would smooth peaks and dips, are left out.", "A reflectance is a flat surface's at normal incidence, and the colour is that of its mirror reflection in daylight. They and ε are means over polarisations. The film is free-standing and has that mean ε, and the sunlight is AM1.5G. The sphere is far smaller than the wavelength, and a value for a range is a mean over photon energy.", "These are the figures of the magnetic order that is given, and can change much with that order. The plasma energy and colour can be far off if the moments are false. Its magnetic order, with its orbitals, has less symmetry than the structure, and so adds to any difference between polarisations. Domains, or warmth, would average that part out.", "The remaining notes are on the crystal's structure and ground state.", "r²SCAN puts the magnetic metals Cr, Fe and Co too low in energy beside many of their compounds, so one that has been made can seem unstable, most of all where that element is among its competing phases.", "r²SCAN can give a metal moments that are too large, or that the real one lacks, and can choose the wrong order."], "caution": "Some of these results are doubtful; see the notes after them.", "structure": {"origin_choice": 2, "cell": {"a": 4.133, "c": 6.747}, "sites": [["Ca", "2c", 0.25, 0.25, 0.3273], ["Fe", "2a", 0.75, 0.25, 0], ["Si", "2c", 0.25, 0.25, 0.8124]], "relaxed_in": "r²SCAN", "starting_structure": "a calculated one, made by putting other elements into a structure from the Materials Project or the Crystallography Open Database and relaxing it with the learned potential PET-OMat"}, "values": {"unscreened_plasma_energy_of_free_electrons_eV": null, "polarisation_of_plasmon_and_onset": "none, as they are those of the mean ε", "lowest_plasmon_eV": null, "interband_onset_eV": null, "reflectance_percent": {"450 nm": 46, "550 nm": 49, "633 nm": 53, "650 nm": 53}, "permittivity_at_633_nm": {"ε1": 1.3, "ε2": 19}, "interband_ε2": {"0.5 eV": 8.8, "0.75 eV": 16, "1 eV": 21, "1.25 eV": 25, "1.5 eV": 25, "2 eV": 19, "3 eV": 10, "5 eV": 6.2}, "colour_CIELAB": {"L*": 76, "a*": 3, "b*": 4, "C*": 5}, "sunlight_absorbed_by_an_opaque_piece_percent": 50, "daylight_through_a_10_nm_film_percent": 30, "width_of_hyperbolic_range_eV": null, "absorption_of_a_small_sphere_in_water_um2_per_um3": {"400 to 700 nm": 18, "700 to 1350 nm": 4.1}, "mean_interband_ε2_from_800_to_2500_nm": 20}, "ground_state": {"method": "r²SCAN", "program": "dft", "energy_above_hull_meV_per_atom": 50, "magnetic_order": "antiferromagnetic"}, "notes_on_the_results": {"notes": ["In this method it is a semimetal, whose few free carriers depend on how the Fermi level is smeared. Their plasma energy comes out about 1.3 eV (1.6 across c and 0.4 along c), which is too rough to count as a value, and the plasmon gets none either.", "Up to 8 eV, the mean ε₂ of the transitions between bands has a local peak of 26 at 1.4 eV. It is already over 1 at 0.3 eV, the lowest energy that is looked at, so no onset is given.", "At 633 nm, by axis, ε is −2.8 + 20i across c and 9.6 + 18i along c. Depending on the polarisation, the reflectance runs from 46 to 59%, a contrast of 13 points.", "The absorption of a small sphere of it in water has no strong, clear peak between 0.5 and 5 eV, but rises to 55 μm² per μm³ by 5 eV. The sphere's plasmon needs ε₁ near −3.5 and a small ε₂.", "From 1.52 eV to 3.91 eV, ε₁ is negative for one polarisation and positive for another, and that is the widest of several such stretches. But to count as hyperbolic it has to be larger in size than ε₂ in both, and no such range is 0.05 eV wide. Within that stretch it comes nearest at 2.64 eV, where ε is −1.4 + 12i across c and 4.6 + 8.9i along c.", "The order of its spins splits polarisations that the structure makes alike, so its contrast between polarisations and any hyperbolic range may owe something to that order, and aren't given as values.", "The remaining notes are on the crystal's structure and ground state.", "In its magnetic order, a distortion strains the crystal by up to 1.4%, which is averaged out in the structure that is given."]}, "run_times": {"this_property": ["r²SCAN single point with independent-particle optics (12 atoms, 432 k-points, 168 bands, k·p interpolation between the k-points, spin-polarised): 94 s on 16 vCPUs (AMD EPYC)."]}}